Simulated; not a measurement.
{"formula": "Zn4Te3Se", "space_group": "P-43m", "property": "electric field gradients and quadrupole couplings", "method": {"name": "r²SCAN+rVV10", "program": "dft", "known_error": "In our tests on 74 crystals, 83 quadrupole couplings of various elements lay typically 10% from the measured ones, and within 25% four times in five, though small ones can be far off."}, "notes": ["The gradients are for atoms at rest. Vzz is the tensor's principal value of largest size. A coupling is the size of eQVzz/h, for the isotope's tabulated quadrupole moment Q (Stone, IAEA, INDC(NDS)-0833, 2021).", "Spin–orbit coupling is left out, which can move the gradients at and beside Te. In our tests it moved some heavy elements' by next to nothing, and Bi's in Bi₂Se₃ by over half.", "The remaining notes are on the crystal's structure and ground state.", "The gap in r²SCAN+rVV10 is typically 20 to 30% too narrow, by our tests.", "With spin–orbit coupling a gap in r²SCAN+rVV10 is usually too narrow, so it needn't be nearer the real one than the gap without."], "structure": {"cell": {"a": 5.974}, "sites": [["Zn", "4e", 0.2406, 0.2406, 0.2406], ["Te", "3c", 0, 0.5, 0.5], ["Se", "1a", 0, 0, 0]], "relaxed_in": "r²SCAN+rVV10", "starting_structure": "an ordered model of a disordered alloy, made by putting other elements into a structure from the Materials Project or the Crystallography Open Database and relaxing it with the learned potential PET-OMat"}, "values": {"sites": {"Zn": {"Vzz_1e21_V_per_m2": 0.032, "asymmetry": 0.0, "Vzz_axis": "along ⟨111⟩ (towards a neighbouring Se)", "isotope": "67Zn", "quadrupole_coupling_size_MHz": 0.094, "highest_NQR_line_MHz": 0.028}, "Te": {"Vzz_1e21_V_per_m2": -6.08, "asymmetry": 0.0}, "Se": {"Vzz_1e21_V_per_m2": 0.0}}}, "ground_state": {"method": "r²SCAN+rVV10", "program": "dft", "energy_above_hull_meV_per_atom": 18, "magnetic_order": "none"}, "notes_on_the_results": {"notes": ["Among the atoms of Zn, Vzz lies along 4 different directions."]}, "run_times": {"this_property": ["r²SCAN+rVV10 single point with electric field gradients (8 atoms, 256 k-points): 10 s on 4 vCPUs (AMD EPYC)."]}}